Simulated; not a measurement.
{"formula": "Na2Sc2TcO6", "space_group": "C2/m", "property": "relaxed structure and formation energy", "method": {"name": "r²SCAN", "program": "dft", "known_error": "On oxides and halides in our tests, it missed measured formation enthalpies by 0.07 eV per atom and volumes by 1% on average. Its competing phases and elements may have used any of our builds. Put on one zero, their energies agreed within 0.13 meV per atom in nine of ten, but about one magnetic run in fifty ended in another state."}, "notes": ["A learned potential took the relaxation's first steps, and DFT finished it. No distortion of lower symmetry was looked for, except any that an order of spins or orbitals brings, so the crystal may be unstable against one.", "The hull is built from a list of measured and predicted phases of these elements, in the same method. Most of those were relaxed by a learned potential and then loosely by DFT, which in a few left the potential's cell as it was.", "In our tests the cohesive energies of 22 transition metals missed by 0.4 eV per atom on average, and a compound carries its elements' errors in proportion.", "The density takes Tc's mass number as 98.", "A label such as O1 counts that element's sites, in the structure's order.", "The formation energy is relative to bcc Na, hcp Sc (ferromagnetic in r²SCAN, unlike the real metal; the moments lower that metal by about 40 meV per Sc atom), hcp Tc and O₂ molecules.", "Our list of phases has no other structure of this formula, so none was compared.", "Technetium has no stable isotope, so this crystal is radioactive.", "Its gap is called direct or indirect in the zone of the magnetic cell, which is twice as large as the crystal's primitive cell and folds its bands.", "r²SCAN can choose the wrong magnetic order, or give one to a crystal that really has none."], "caution": "Some of these results are doubtful; see the notes after them.", "values": {"formation_energy_eV_per_atom": -2.707, "energy_above_hull_meV_per_atom": 37, "cohesive_energy_eV_per_atom": 5.75, "band_gap_eV": 2.16, "gap_is_direct": true, "least_direct_gap_eV": 2.16, "density_g_per_cm3": 3.97, "volume_Å3_per_atom": 12.54, "magnetic_order": "antiferromagnetic", "kind_of_order_is_decided_in_this_method": true, "net_moment_μB_per_formula_unit": 0.0, "dimensions_of_bonding": 3, "is_polar": false, "nearest_neighbours_Å": {"Tc–O": 2.02, "Sc–O": 2.09, "Na–O": 2.41}, "neighbours": {"Na": "6 O (2 at 2.41, 2 at 2.42 and 2 at 2.50 Å) [NaO₆ octahedron, angles 77 to 103°]", "Sc": "6 O (2 at 2.09, 2 at 2.11 and 2 at 2.13 Å) [ScO₆ octahedron, angles 81 to 99°]", "Tc": "6 O (2 at 2.02 and 4 at 2.06 Å) [TcO₆ octahedron, angles 83 to 97°]", "O1": "1 Tc at 2.02 Å, 2 Sc at 2.11 Å and 2 Na at 2.42 Å", "O2": "1 Tc at 2.06 Å, 2 Sc at 2.09 and 2.13 Å and 2 Na at 2.41 and 2.50 Å"}, "shortest_distances_of_other_pairs_Å": {"Sc–Sc": 3.06, "Na–Na": 3.08, "Sc–Tc": 3.11, "Na–Tc": 3.26, "Na–Sc": 3.28}, "lowest_mixture_of_other_formulas": [{"formula": "Na2TcO3", "space_group": "C2/m", "share_of_atoms": 0.545, "formation_energy_eV_per_atom": -1.815, "structure_is_by_analogy": true}, {"formula": "Sc2O3", "space_group": "Ia-3", "share_of_atoms": 0.455, "formation_energy_eV_per_atom": -3.857, "structure_is_from": "the Materials Project"}], "energy_above_that_mixture_meV_per_atom": 37}, "structure": {"cell": {"a": 5.413, "b": 9.305, "c": 5.752, "beta": 107.73}, "sites": [["Na", "4g", 0, 0.1654, 0], ["Sc", "4h", 0, 0.3353, 0.5], ["Tc", "2c", 0, 0, 0.5], ["O", "4i", 0.2542, 0, 0.3046], ["O", "8j", 0.2212, 0.165, 0.6945]], "relaxed_in": "r²SCAN", "before_relaxation": {"source": "a calculated one from the Alexandria database", "space_group": "C2/m", "cell": {"a": 5.454, "b": 9.381, "c": 5.85, "beta": 107.45}, "sites": [["Na", "4g", 0, 0.1647, 0], ["Sc", "4h", 0, 0.3352, 0.5], ["Tc", "2c", 0, 0, 0.5], ["O", "4i", 0.2559, 0, 0.3052], ["O", "8j", 0.2209, 0.1654, 0.6936]]}}, "notes_on_the_results": {"notes": ["Through its 6 O, Na shares edges with 3 Na, 4 Sc and 2 Tc, and corners with 4 Sc and 2 Tc. Through its 6 O, Sc shares edges with 4 Na, 3 Sc and 3 Tc, and corners with 4 Na. Through its 6 O, Tc shares edges with 4 Na and 6 Sc, and corners with 4 Na.", "Without a U, the gap in r²SCAN of a compound with moments on an open d shell can be several times too narrow."]}, "run_times": {"relaxation_and_ground_state": ["The learned potential PET-MAD, first guess at the structure, which DFT may not use (11 atoms): 10 s on 4 vCPUs (AMD EPYC).", "r²SCAN single point, 8 runs: from 8 s (11 atoms, 84 k-points, spin-polarised, light settings) to 32 s (22 atoms, 42 k-points, spin-polarised, light settings) on 4 vCPUs (Intel Xeon), summing to 2.4 min.", "r²SCAN single point, 6 runs (spin-polarised): from 3 s (22 atoms, 45 k-points, light settings) to 25 s (22 atoms, 147 k-points) on 16 vCPUs, summing to 68 s.", "r²SCAN relaxation (11 atoms, 84 k-points, spin-polarised, 5 steps): 10 s on 16 vCPUs (Intel Xeon).", "r²SCAN single point with band energies, 2 runs (22 atoms, 147 k-points, spin-polarised): 10 s (bands at 60 k-points) and 40 s (bands at 95 k-points) on 16 vCPUs.", "Together these used 44 vCPU-minutes."]}}